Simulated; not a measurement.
{"formula": "LaAuTeS", "space_group": "Pbcm", "property": "refractive index and optical absorption", "method": {"name": "r²SCAN+rVV10 by independent particles, moved to HSE06's gap, without excitons, local fields, phonons or spin–orbit coupling", "program": "dft", "known_error": "In our tests on 54 crystals with direct gaps over 1.2 eV, it missed the refractive index measured below the gap by 3% on average, while Abbe numbers were about a quarter too high, and absorption near the edge was often only half the measured."}, "notes": ["If p, d or f levels of Au and Te form a band edge, spin–orbit coupling mixes them, which can brighten a weak or forbidden transition, though not one that parity forbids, and can shrink the spread between polarisations. r²SCAN+rVV10 misplaces the f levels of La, so the transitions from or to them are unreliable.", "The onsets share the error of HSE06's gap. In our tests on 150 semiconductors to which it gave 1 to 4 eV, HSE06 missed the measured gap by 0.3 eV on average, and was up to about 1 eV too narrow in ionic ones.", "The remaining notes are on the crystal's structure and ground state.", "Without spin–orbit coupling, a narrow gap in r²SCAN+rVV10 of a compound of Sb, Te, Hg or Tl can be too wide as well as too narrow."], "caution": "Some of these results are doubtful; see the notes after them.", "structure": {"cell": {"a": 6.515, "b": 7.714, "c": 7.998}, "sites": [["La", "4d", 0.1516, 0.0316, 0.25], ["Au", "4c", 0.5287, 0.25, 0], ["Te", "4d", 0.3616, 0.4264, 0.25], ["S", "4c", 0.9213, 0.25, 0]], "relaxed_in": "r²SCAN+rVV10", "starting_structure": "a calculated one from the Open Quantum Materials Database"}, "values": {"refractive_index_at_long_wavelengths": 3.36, "electronic_permittivity": 11.3, "refractive_index_at_589_nm": 4.12, "refractive_index_at_589_nm_by_polarisation": {"along a": 3.86, "along b": 4.03, "along c": 4.48}, "birefringence_at_long_wavelengths": 0.275, "birefringence_at_589_nm": 0.618, "abbe_number": null, "onset_of_direct_absorption_at_1_per_μm_eV": 1.68, "onset_above_band_gap_eV": 0.52, "onset_of_direct_absorption_at_10_per_μm_eV": 1.92, "direct_absorption_at_589_nm_per_μm": 13, "efficiency_of_an_ideal_solar_cell_0.5_μm_thick_by_direct_absorption_percent": 18.6}, "ground_state": {"method": "r²SCAN+rVV10", "program": "dft", "energy_above_hull_meV_per_atom": 59, "magnetic_order": "none"}, "notes_on_the_results": {"notes": ["Every transition is moved up by 0.37 eV, which makes the least direct gap 1.35 eV, as in HSE06. The band gap in HSE06 is 1.16 eV, and without phonons nothing is absorbed between the two.", "The transition across r²SCAN+rVV10's least direct gap, at Γ, is forbidden or nearly so: its Kane energy 2|p|²/m is under 0.01 eV. The first transition at that point whose mean Kane energy is 1 eV or more lies 1.39 eV higher.", "Direct absorption that is under 1 per μm, but can still matter in a thick piece, begins at the least direct gap of 1.35 eV.", "Some polarisation reaches 1 per μm at 1.66 eV, and at 1.77 eV all of them do, a spread of 0.12 eV. By axis, it is first reached at 1.77 eV along a, 1.66 eV along b and 1.68 eV along c.", "Up to 8 eV, the mean ε₂, smoothed by 0.1 eV, has peaks of 15 at 2.9 eV and 13 at 3.9 eV.", "Light of 589 nm lies above the direct gap, so the index there is the real part of a complex one, which we haven't tested and which can change fast with the wavelength. The mean index rises by 0.2221 from 656 to 486 nm, for an Abbe number of 14.0, which doesn't count, since the crystal absorbs at or near those wavelengths.", "Sunlight (AM1.5G) offers 41.9 mA/cm² above the band gap of 1.16 eV, of which a film 500 nm thick on a mirror, with no reflection at its front, absorbs 23.7 by direct transitions. With only the radiative loss of a perfect absorber with that gap, a film's efficiency would be 18.6%.", "Spin–orbit coupling, which is left out, narrows the least direct gap by 0.09 eV, and may move the onsets by as much.", "The remaining notes are on the crystal's structure and ground state.", "The crystal's relaxation began in space group P2_1/c with 16 atoms in the primitive cell, and ended within 0.03 Å of the higher symmetry of space group Pbcm."]}, "run_times": {"this_property": ["HSE06 single point with band energies (16 atoms, 36 k-points, bands at 6 k-points): 58 s on 16 vCPUs (Intel Xeon).", "r²SCAN+rVV10 single point with independent-particle optics, 2 runs (16 atoms, 90 k-points): 38 s (1 k-point for the optics, 73 empty bands) and 21 min (122 empty bands, k·p interpolation between the k-points) on 16 vCPUs (Intel Xeon).", "Together these used 6.0 vCPU-hours."]}}